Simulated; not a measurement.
{"formula": "Nb2RhIr", "space_group": "P4/mmm", "property": "plasma frequency and Fermi velocity", "method": {"name": "r²SCAN", "program": "The DFT code and BoltzTraP2 26.3.1", "known_error": "In our tests on 28 metals, its plasma frequencies missed the measured ones by 13% in the median and were mostly too high, most of all in the magnets Fe and FeSn, at 1.7 and 2.6 times the measured."}, "notes": ["BoltzTraP2 interpolated the bands from 294 irreducible k-points. The sums over the Fermi surface are at 300 K, without spin–orbit coupling. The plasma frequency is Drude's, unscreened. All electrons are taken to have one mean free path λ, which isn't calculated. Correlations that make electrons heavier are left out."], "structure": {"cell": {"a": 4.04, "c": 3.857}, "sites": [["Nb", "2e", 0, 0.5, 0.5], ["Rh", "1a", 0, 0, 0], ["Ir", "1c", 0.5, 0.5, 0]], "relaxed_in": "r²SCAN", "starting_structure": "a calculated one from the Alexandria database"}, "values": {"plasma_frequency_eV": 7.59, "rms_fermi_velocity_1e5_m_per_s": 6.69, "resistivity_times_mean_free_path_1e-16_ohm_m2": 6.1, "lowest_plasma_frequency_eV": 7.49, "highest_plasma_frequency_eV": 7.77, "resistivity_times_mean_free_path_along_best_axis_1e-16_ohm_m2": 5.86, "resistivity_times_mean_free_path_along_worst_axis_1e-16_ohm_m2": 6.23}, "ground_state": {"method": "r²SCAN", "program": "dft", "energy_above_hull_meV_per_atom": 26, "magnetic_order": "none"}, "notes_on_the_results": {"notes": ["The plasma frequency is 7.49 eV in the ab plane and 7.77 along c, with a root mean square of 7.59. On their own k-mesh, these sums have 0.77 states per eV and atom at the Fermi level.", "The resistivity times λ is 6.23 × 10⁻¹⁶ Ω m² in the ab plane and 5.86 along c, with a harmonic mean of 6.10."]}, "run_times": {"this_property": ["r²SCAN single point with band energies, 3 runs (4 atoms, 686 k-points): from 10 s (bands at 120 k-points) to 11 s (bands at 320 k-points) on 4 vCPUs (AMD EPYC), summing to 32 s.", "BoltzTraP2, band interpolation and Boltzmann transport, 2 runs (4 atoms, 6 bands): 16 s (120 irreducible k-points) and 19 s (294 irreducible k-points) on 4 vCPUs (AMD EPYC).", "Together these used 4.5 vCPU-minutes."]}}